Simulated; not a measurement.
{"series": "Selective deposition: a molecule's loss from a layer of EtI [iodoethane] on each surface, by H₂O [water]", "what_changes": "the surface", "about": "These values are gathered from the members' own records, and the series may have further members that aren't given here. A pair of members is compared in the methods that have both. The methods disagree on it if two put it in opposite orders, each by more than any stated margin, and it's otherwise too close to tell if one is within that margin. Signs are counted likewise. A percentage is null where the mean size is within the margin. Agreement between methods doesn't show that they're right.", "quantities": [{"quantity": "the energy of the fastest reaction's top, from the reactants, in eV", "methods_and_checks": ["Each member is the first loss from one small, full layer, of a molecule from its better-held half (or of the nearest pairs, for a disulfide). A molecule's going back as it came is left out of the losses by heat. Which sorts were searched depends on what lies near those molecules, such as a proton of the face's, so a difference between members may be their packings' doing. A lower path, or another reaction altogether, may exist. Plane-wave PAW DFT on slabs in the DFT code. Learned potentials proposed the structures, r²SCAN+rVV10 converged them, and any other method is a single point on those. Energies have no zero-point terms. The fastest of the searched reactions is taken for each member, by transition-state theory at 250 °C and 10 Pa, so its sort can change along the series. No rate can exceed the gas's collisions with a site. A star marks what is bound to the surface, and an amorphous face is one small patch, whose sites may not be typical. A product can fall back until its by-product leaves, or until a further step uses it up, which is assumed to take a second. An H atom that splits off an arriving molecule on a metal is assumed not to return. This method's transition states missed our check against measurements: r²SCAN+rVV10 put 18 of 19, mostly of small molecules on silicon and metals, lower against the gas than experiments do, and was off by 0.38 eV on average (76% of their mean size, or 3.7 decades in a rate at 250 °C), and rev-vdW-DF2 by 0.30 eV (59%). A second check judged r²SCAN+rVV10's mean errors by pass marks that we fixed beforehand. Its measurements are mostly of small molecules, and its desorptions mostly of weakly bound ones, near 200 K. The 55 free-energy barriers to desorption from metals were 22% off, mostly too high, which passes, but is no better than guessing one value for all (rev-vdW-DF2 was 30% off, mostly too low, and misses). Without Au and Ag r²SCAN+rVV10's error is 32%, which would miss. The 31 on bare oxides and graphite were 18% off, which passes (rev-vdW-DF2 was 29% off, and misses). The 20 prefactors of desorption were 1.5 decades off, mostly too high, which only just passes, but is no better than guessing one value for all. The 16 free-energy barriers to a first reaction on metals were 26% off, mostly too low, which misses (rev-vdW-DF2 was 26% off, mostly too low, and misses). The 14 free-energy barriers to a layer's decomposition on metals were 51% off, mostly too high, which misses, and is no better than guessing one value for all (rev-vdW-DF2 was 50% off, and misses). The worst was four times too high, in a perfect layer that left its fragments no free site, and 3 more layers gave no value. The 10 chances that a precursor reacts at a collision were 4.2 decades off, too high in 8, which misses, and is no better than guessing one value for all (rev-vdW-DF2 was 4.0 decades off, too high in 8, and misses). About half of those references are our estimates from the dose that saturates a face, whereas the calculation is for its best site. The 12 chances that H₂ or CH₄ reacts at a collision with a metal were 1.6 decades off, too high in 12, which passes (rev-vdW-DF2 was 1.0 decades off, too high in 10, and passes). The 43 full layers' densities were 27% off, which misses. On metals the outcome was right for 42 of 43 molecules that react on heating, and 18 of 27 that leave whole, which misses. Another 5 of its slowest cases hadn't ended. No rate was checked for a precursor of Mo, Ru or Hf, on a native oxide, or for any precursor on a layer. These are calculated steps on ideal slabs, and no forecast of whether or where a film grows, even where the methods agree. A rule that we built on such steps called 22 of 50 published cases of selective deposition rightly (44%), where always saying “no selectivity” gets 25."], "members": [{"member": "amorphous HfO₂ with 6.7 OH per nm²", "note": "C₂H₅* + H₂O → C₂H₆O + H*. ", "r²SCAN+rVV10": 1.03, "rev-vdW-DF2": 1.03, "optB88-vdW": 0.96, "HSE06-D3(BJ)": 1.31, "ωB97M-V": 1.28}, {"member": "bare Cu(111)", "note": "C₂H₅* + H₂O → C₂H₆ + OH*. Its cell is the wider one.", "r²SCAN+rVV10": 0.4, "rev-vdW-DF2": 0.49, "optB88-vdW": 0.44}], "agreement": {"margin": 0.03, "all methods": {"on_each_member's_sign": {"agree": 2, "disagree": 0}, "on_each_pair's_order": {"agree": 1, "disagree": 0}}, "rev-vdW-DF2 against r²SCAN+rVV10": {"on_each_member's_sign": {"agree": 2, "disagree": 0}, "on_each_pair's_order": {"agree": 1, "disagree": 0}, "mean_difference": 0.045, "mean_absolute_difference_as_percent_of_the_mean_size": 6.3, "mean_absolute_difference_in_changes_between_members_as_percent_of_their_mean_size": 14.3}, "optB88-vdW against r²SCAN+rVV10": {"on_each_member's_sign": {"agree": 2, "disagree": 0}, "on_each_pair's_order": {"agree": 1, "disagree": 0}, "mean_difference": -0.015, "mean_absolute_difference_as_percent_of_the_mean_size": 7.7, "mean_absolute_difference_in_changes_between_members_as_percent_of_their_mean_size": 17.5}}}, {"quantity": "the fastest reaction's barrier from the bound molecule, in eV", "methods_and_checks": ["Each member is the first loss from one small, full layer, of a molecule from its better-held half (or of the nearest pairs, for a disulfide). A molecule's going back as it came is left out of the losses by heat. Which sorts were searched depends on what lies near those molecules, such as a proton of the face's, so a difference between members may be their packings' doing. A lower path, or another reaction altogether, may exist. Plane-wave PAW DFT on slabs in the DFT code. Learned potentials proposed the structures, r²SCAN+rVV10 converged them, and any other method is a single point on those. Energies have no zero-point terms. The fastest of the searched reactions is taken for each member, by transition-state theory at 250 °C and 10 Pa, so its sort can change along the series. No rate can exceed the gas's collisions with a site. A star marks what is bound to the surface, and an amorphous face is one small patch, whose sites may not be typical. A product can fall back until its by-product leaves, or until a further step uses it up, which is assumed to take a second. An H atom that splits off an arriving molecule on a metal is assumed not to return. This method's transition states missed our check against measurements: r²SCAN+rVV10 put 18 of 19, mostly of small molecules on silicon and metals, lower against the gas than experiments do, and was off by 0.38 eV on average (76% of their mean size, or 3.7 decades in a rate at 250 °C), and rev-vdW-DF2 by 0.30 eV (59%). A second check judged r²SCAN+rVV10's mean errors by pass marks that we fixed beforehand. Its measurements are mostly of small molecules, and its desorptions mostly of weakly bound ones, near 200 K. The 55 free-energy barriers to desorption from metals were 22% off, mostly too high, which passes, but is no better than guessing one value for all (rev-vdW-DF2 was 30% off, mostly too low, and misses). Without Au and Ag r²SCAN+rVV10's error is 32%, which would miss. The 31 on bare oxides and graphite were 18% off, which passes (rev-vdW-DF2 was 29% off, and misses). The 20 prefactors of desorption were 1.5 decades off, mostly too high, which only just passes, but is no better than guessing one value for all. The 16 free-energy barriers to a first reaction on metals were 26% off, mostly too low, which misses (rev-vdW-DF2 was 26% off, mostly too low, and misses). The 14 free-energy barriers to a layer's decomposition on metals were 51% off, mostly too high, which misses, and is no better than guessing one value for all (rev-vdW-DF2 was 50% off, and misses). The worst was four times too high, in a perfect layer that left its fragments no free site, and 3 more layers gave no value. The 10 chances that a precursor reacts at a collision were 4.2 decades off, too high in 8, which misses, and is no better than guessing one value for all (rev-vdW-DF2 was 4.0 decades off, too high in 8, and misses). About half of those references are our estimates from the dose that saturates a face, whereas the calculation is for its best site. The 12 chances that H₂ or CH₄ reacts at a collision with a metal were 1.6 decades off, too high in 12, which passes (rev-vdW-DF2 was 1.0 decades off, too high in 10, and passes). The 43 full layers' densities were 27% off, which misses. On metals the outcome was right for 42 of 43 molecules that react on heating, and 18 of 27 that leave whole, which misses. Another 5 of its slowest cases hadn't ended. No rate was checked for a precursor of Mo, Ru or Hf, on a native oxide, or for any precursor on a layer. These are calculated steps on ideal slabs, and no forecast of whether or where a film grows, even where the methods agree. A rule that we built on such steps called 22 of 50 published cases of selective deposition rightly (44%), where always saying “no selectivity” gets 25."], "members": [{"member": "amorphous HfO₂ with 6.7 OH per nm²", "note": "C₂H₅* + H₂O → C₂H₆O + H*. ", "r²SCAN+rVV10": 1.9, "rev-vdW-DF2": 1.7, "optB88-vdW": 1.67, "HSE06-D3(BJ)": 2.02, "ωB97M-V": 2.08}, {"member": "bare Cu(111)", "note": "C₂H₅* + H₂O → C₂H₆ + OH*. Its cell is the wider one.", "r²SCAN+rVV10": 0.58, "rev-vdW-DF2": 0.51, "optB88-vdW": 0.49}], "agreement": {"margin": 0.03, "all methods": {"on_each_member's_sign": {"agree": 2, "disagree": 0}, "on_each_pair's_order": {"agree": 1, "disagree": 0}}, "rev-vdW-DF2 against r²SCAN+rVV10": {"on_each_member's_sign": {"agree": 2, "disagree": 0}, "on_each_pair's_order": {"agree": 1, "disagree": 0}, "mean_difference": -0.135, "mean_absolute_difference_as_percent_of_the_mean_size": 10.9, "mean_absolute_difference_in_changes_between_members_as_percent_of_their_mean_size": 9.8}, "optB88-vdW against r²SCAN+rVV10": {"on_each_member's_sign": {"agree": 2, "disagree": 0}, "on_each_pair's_order": {"agree": 1, "disagree": 0}, "mean_difference": -0.16, "mean_absolute_difference_as_percent_of_the_mean_size": 12.9, "mean_absolute_difference_in_changes_between_members_as_percent_of_their_mean_size": 10.6}}}, {"quantity": "the fastest reaction's effective free-energy barrier G at 250 °C and 10 Pa, in eV, such that its rate for a site is (kT/h) exp(−G/kT)", "methods_and_checks": ["Each member is the first loss from one small, full layer, of a molecule from its better-held half (or of the nearest pairs, for a disulfide). A molecule's going back as it came is left out of the losses by heat. Which sorts were searched depends on what lies near those molecules, such as a proton of the face's, so a difference between members may be their packings' doing. A lower path, or another reaction altogether, may exist. Plane-wave PAW DFT on slabs in the DFT code. Learned potentials proposed the structures, r²SCAN+rVV10 converged them, and any other method is a single point on those. Energies have no zero-point terms. The fastest of the searched reactions is taken for each member, by transition-state theory at 250 °C and 10 Pa, so its sort can change along the series. No rate can exceed the gas's collisions with a site. A star marks what is bound to the surface, and an amorphous face is one small patch, whose sites may not be typical. A product can fall back until its by-product leaves, or until a further step uses it up, which is assumed to take a second. An H atom that splits off an arriving molecule on a metal is assumed not to return. This method's transition states missed our check against measurements: r²SCAN+rVV10 put 18 of 19, mostly of small molecules on silicon and metals, lower against the gas than experiments do, and was off by 0.38 eV on average (76% of their mean size, or 3.7 decades in a rate at 250 °C), and rev-vdW-DF2 by 0.30 eV (59%). A second check judged r²SCAN+rVV10's mean errors by pass marks that we fixed beforehand. Its measurements are mostly of small molecules, and its desorptions mostly of weakly bound ones, near 200 K. The 55 free-energy barriers to desorption from metals were 22% off, mostly too high, which passes, but is no better than guessing one value for all (rev-vdW-DF2 was 30% off, mostly too low, and misses). Without Au and Ag r²SCAN+rVV10's error is 32%, which would miss. The 31 on bare oxides and graphite were 18% off, which passes (rev-vdW-DF2 was 29% off, and misses). The 20 prefactors of desorption were 1.5 decades off, mostly too high, which only just passes, but is no better than guessing one value for all. The 16 free-energy barriers to a first reaction on metals were 26% off, mostly too low, which misses (rev-vdW-DF2 was 26% off, mostly too low, and misses). The 14 free-energy barriers to a layer's decomposition on metals were 51% off, mostly too high, which misses, and is no better than guessing one value for all (rev-vdW-DF2 was 50% off, and misses). The worst was four times too high, in a perfect layer that left its fragments no free site, and 3 more layers gave no value. The 10 chances that a precursor reacts at a collision were 4.2 decades off, too high in 8, which misses, and is no better than guessing one value for all (rev-vdW-DF2 was 4.0 decades off, too high in 8, and misses). About half of those references are our estimates from the dose that saturates a face, whereas the calculation is for its best site. The 12 chances that H₂ or CH₄ reacts at a collision with a metal were 1.6 decades off, too high in 12, which passes (rev-vdW-DF2 was 1.0 decades off, too high in 10, and passes). The 43 full layers' densities were 27% off, which misses. On metals the outcome was right for 42 of 43 molecules that react on heating, and 18 of 27 that leave whole, which misses. Another 5 of its slowest cases hadn't ended. No rate was checked for a precursor of Mo, Ru or Hf, on a native oxide, or for any precursor on a layer. These are calculated steps on ideal slabs, and no forecast of whether or where a film grows, even where the methods agree. A rule that we built on such steps called 22 of 50 published cases of selective deposition rightly (44%), where always saying “no selectivity” gets 25."], "members": [{"member": "amorphous HfO₂ with 6.7 OH per nm²", "note": "C₂H₅* + H₂O → C₂H₆O + H*. In r²SCAN+rVV10 that rate is 10^-10.4 s⁻¹. ", "r²SCAN+rVV10": 2.43, "rev-vdW-DF2": 2.43, "optB88-vdW": 2.35, "HSE06-D3(BJ)": 2.71, "ωB97M-V": 2.68}, {"member": "bare Cu(111)", "note": "C₂H₅* + H₂O → C₂H₆ + OH*. In r²SCAN+rVV10 that rate is 10^-2.4 s⁻¹. Its cell is the wider one.", "r²SCAN+rVV10": 1.6, "rev-vdW-DF2": 1.69, "optB88-vdW": 1.63}], "agreement": {"margin": 0.05, "all methods": {"on_each_member's_sign": {"agree": 2, "disagree": 0}, "on_each_pair's_order": {"agree": 1, "disagree": 0}}, "rev-vdW-DF2 against r²SCAN+rVV10": {"on_each_member's_sign": {"agree": 2, "disagree": 0}, "on_each_pair's_order": {"agree": 1, "disagree": 0}, "mean_difference": 0.045, "mean_absolute_difference_as_percent_of_the_mean_size": 2.2, "mean_absolute_difference_in_changes_between_members_as_percent_of_their_mean_size": 10.8}, "optB88-vdW against r²SCAN+rVV10": {"on_each_member's_sign": {"agree": 2, "disagree": 0}, "on_each_pair's_order": {"agree": 1, "disagree": 0}, "mean_difference": -0.025, "mean_absolute_difference_as_percent_of_the_mean_size": 2.7, "mean_absolute_difference_in_changes_between_members_as_percent_of_their_mean_size": 13.3}}}]}